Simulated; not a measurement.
{"formula": "BaSrMnTe3", "space_group": "Pnma", "property": "band gap", "method": {"name": "HSE06, without phonons or spin–orbit coupling, but for the values that name the coupling", "program": "dft", "known_error": "In our tests on eight chalcogenides of divalent manganese, HSE06 missed the measured gap by 0.3 eV on average, and was about 1 eV too narrow in the one oxide."}, "notes": ["Whether the gap is direct is judged in the zone of the magnetic cell, which is twice as large as the crystal's primitive cell and folds its bands.", "That is with the moments along c, and is only an estimate, since a magnet's band edges may be other states in the two methods.", "The remaining notes are on the crystal's structure and ground state.", "r²SCAN+rVV10 can choose the wrong magnetic order, or give one to a crystal that really has none."], "caution": "The crystal's structure or ground state is in some doubt; see the notes after the results.", "values": {"band_gap_eV": 2.08, "gap_type": "direct", "least_direct_gap_eV": 2.08, "band_gap_with_spin_orbit_eV": 1.98}, "structure": {"cell": {"a": 9.586, "b": 4.586, "c": 18.953}, "sites": [["Ba", "4c", 0.2441, 0.25, 0.0389], ["Sr", "4c", 0.0742, 0.25, 0.7832], ["Mn", "4c", 0.1321, 0.25, 0.3624], ["Te", "4c", 0.0051, 0.25, 0.6014], ["Te", "4c", 0.1907, 0.25, 0.2236], ["Te", "4c", 0.3867, 0.25, 0.4216]], "relaxed_in": "r²SCAN+rVV10", "starting_structure": "a calculated one from the Open Quantum Materials Database"}, "ground_state": {"method": "r²SCAN+rVV10", "program": "dft", "energy_above_hull_meV_per_atom": 23, "band_gap_eV": 1.54, "band_gap_with_spin_orbit_eV": 1.44, "magnetic_order": "antiferromagnetic"}, "notes_on_the_results": {"notes": ["The gap with spin–orbit coupling is HSE06's, less the 0.10 eV that the coupling takes from the gap in r²SCAN+rVV10 on this structure.", "The remaining notes are on the crystal's structure and ground state.", "The ground state's band edges weren't searched for again with spin–orbit coupling, so its gap with that may be too wide."]}, "run_times": {"this_property": ["HSE06 single point (48 atoms, 4 k-points, spin-polarised): 1.8 min on 32 vCPUs (Intel Xeon)."]}}